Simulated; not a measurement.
{"formula": "LiTlPb2Br6", "space_group": "R3", "property": "refractive index and optical absorption", "method": {"name": "r²SCAN with spin–orbit coupling, by independent particles, with the shift that would give HSE06's gap without the coupling, and without excitons, local fields or phonons", "program": "dft", "known_error": "In our tests it missed 15 measured gaps of compounds of Tl, Pb or Bi by 0.4 eV on average, mostly too low, and eight refractive indices were 4% too high."}, "notes": ["Each transition is smeared by 0.1 eV, which limits how well an onset is placed.", "If this is a halide perovskite, its gap with the coupling is far too narrow: in our tests by 0.5 eV with germanium, and in static cubic cells by 1.1 to 2.1 with tin and 1.5 with lead.", "The remaining notes are on the crystal's structure and ground state.", "Without spin–orbit coupling, the gap in r²SCAN+rVV10 of a halide of Tl or Pb is typically about 10% too narrow.", "With spin–orbit coupling a gap in r²SCAN+rVV10 is usually too narrow, so it needn't be nearer the real one than the gap without."], "values": {"refractive_index_at_long_wavelengths": 2.2, "electronic_permittivity": 4.83, "refractive_index_at_589_nm": 2.38, "refractive_index_at_589_nm_by_polarisation": {"across c": 2.38, "along c": 2.36}, "birefringence_at_long_wavelengths": 0.018, "birefringence_at_589_nm": 0.018, "abbe_number": null, "onset_of_direct_absorption_at_1_per_μm_eV": 2.53, "onset_above_band_gap_eV": 0.04, "onset_of_direct_absorption_at_10_per_μm_eV": 3.12, "direct_absorption_at_589_nm_per_μm": 0, "efficiency_of_an_ideal_solar_cell_0.5_μm_thick_by_direct_absorption_percent": 11.1}, "structure": {"cell": {"a": 7.527, "c": 20.525}, "sites": [["Li", "3a", 0, 0, 0], ["Tl", "3a", 0, 0, 0.4845], ["Pb", "3a", 0, 0, 0.1924], ["Pb", "3a", 0, 0, 0.678], ["Br", "9b", 0.0268, 0.3501, 0.5944], ["Br", "9b", 0.064, 0.7004, 0.7534]], "relaxed_in": "r²SCAN+rVV10", "starting_structure": "a calculated one from the Alexandria database"}, "ground_state": {"method": "r²SCAN+rVV10", "program": "dft", "energy_above_hull_meV_per_atom": 73, "magnetic_order": "none"}, "notes_on_the_results": {"notes": ["Every transition is moved up by 0.34 eV, which without the coupling would make the least direct gap 3.44 eV, as in HSE06. The coupling narrows r²SCAN's least direct gap by 0.93 eV, to 2.17 eV, which the shift makes 2.51 eV. It narrows r²SCAN's band gap by 0.95 eV, and the same change turns the 3.44 eV in HSE06 into 2.49 eV.", "The polarisations' onsets lie close together: their spread, from where one reaches 1 per μm to where all do, is 0.02 eV.", "Up to 10 eV, the mean ε₂, smoothed by 0.1 eV, has peaks of 5.7 at 4.4 eV and 5.5 at 5.8 eV.", "The mean index rises by 0.2171 from 656 to 486 nm, for an Abbe number of 6.3, which doesn't count, since the crystal absorbs at or near those wavelengths.", "Sunlight (AM1.5G) offers 6.3 mA/cm² above the band gap of 2.49 eV, of which a film 500 nm thick on a mirror, with no reflection at its front, absorbs 5.5. With only the radiative loss of a perfect absorber with that gap, a film's efficiency would be 11.1%.", "Without the coupling, by the same functional and shift, absorption would reach 1 per μm at 3.46 eV, which is 0.02 eV above its band gap of 3.44 eV; the index at 589 nm would be 2.25; the Abbe number would be 13.0; a film's efficiency would be 1.4%."]}, "run_times": {"this_property": ["r²SCAN single point, 2 runs (10 atoms): 9 s (3×3×3 k-mesh) and 17 s (5×5×5 k-mesh) on 4 vCPUs (Intel Xeon).", "r²SCAN single point with band energies, 2 runs (10 atoms, 3×3×3 k-mesh): 9 s (bands at 4 k-points) and 24 s (bands at 50 k-points) on 4 vCPUs (Intel Xeon).", "HSE06 single point with band energies (10 atoms, 16 k-points, bands at 3 k-points): 25 s on 16 vCPUs (Intel Xeon).", "r²SCAN+SOC single point with band energies (10 atoms, 3×3×3 k-mesh, with a search for the band edges over many further k-points): 13 s on 16 vCPUs (Intel Xeon).", "r²SCAN+SOC single point with independent-particle optics (10 atoms, 4×4×4 k-mesh, 12×12×12 k-mesh for the optics, 202 bands): 3.2 min on 16 vCPUs (AMD EPYC).", "r²SCAN single point with independent-particle optics (10 atoms, 4×4×4 k-mesh, 12×12×12 k-mesh for the optics, 101 bands): 59 s on 16 vCPUs (Intel Xeon).", "r²SCAN single point with independent-particle optics (10 atoms, 4×4×4 k-mesh, 101 bands, k·p interpolation between the k-points): 41 s on 4 vCPUs (Intel Xeon).", "Together these used 84 vCPU-minutes."]}}